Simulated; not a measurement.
{"formula": "Ba2AlS4", "space_group": "P-1", "property": "surface energy and band edges", "of": {"face": "(1 0 0)", "termination": "S, with AlS at 0.60 Å beneath it as cut"}, "method": {"name": "r²SCAN+rVV10 on a slab, with HSE06 for the band edges that are marked so", "program": "dft", "known_error": "In our tests on ten faces, ionisation energies were on average 0.4 eV off in HSE06 and 0.8 in r²SCAN, and up to 1.1 and 1.7 too low (MgO), and seven faces' affinities 0.3 and 0.4 eV off on average, and up to 0.9 and 1.2; the surface energy is untested."}, "notes": ["The cut breaks 9.8 Ba–S (3.12 to 3.51 Å) and 1.6 Al–S (2.31 Å) bonds per nm², for the two new faces together.", "The slab is bare and stoichiometric. A learned potential (PET-OMat) chose its cut and starting positions, from which r²SCAN+rVV10 relaxed it, with its middle held. A reconstruction may have been missed.", "The remaining notes are on the crystal's structure and ground state.", "The gap in r²SCAN+rVV10 is typically 20 to 30% too narrow, by our tests."], "values": {"surface_energy_J_per_m2": 0.53, "ionisation_energy_eV": 4.88, "electron_affinity_eV": 2.78, "ionisation_energy_hse06_eV": 5.25, "electron_affinity_hse06_eV": 2.36, "gap_at_face_eV": 2.09, "tensile_surface_stress_averaged_over_directions_N_per_m": 0.3, "outer_atoms_move_out_from_slab_middle_A": {"S": -0.06}}, "structure": {"cell": {"a": 6.19, "b": 9.874, "c": 12.732, "alpha": 104.14, "beta": 90.32, "gamma": 91.25}, "sites": [["Ba", "2i", 0.2361, 0.0753, 0.384], ["Ba", "2i", 0.2502, 0.4209, 0.1026], ["Ba", "2i", 0.255, 0.9017, 0.853], ["Ba", "2i", 0.2567, 0.6239, 0.4735], ["Al", "2i", 0.1779, 0.8023, 0.1182], ["Al", "2i", 0.3188, 0.2021, 0.6965], ["S", "2i", 0.076, 0.3456, 0.3127], ["S", "2i", 0.1849, 0.2313, 0.8648], ["S", "2i", 0.235, 0.3305, 0.584], ["S", "2i", 0.2455, 0.0231, 0.1155], ["S", "2i", 0.2555, 0.6486, 0.9647], ["S", "2i", 0.2677, 0.9717, 0.6117], ["S", "2i", 0.3182, 0.7469, 0.2682], ["S", "2i", 0.4159, 0.3446, 0.3136]], "relaxed_in": "r²SCAN+rVV10", "starting_structure": "a guess, made by putting other elements into another crystal's structure, and relaxing or resizing it with learned potentials", "slab": {"atoms": 84, "thickness_A": 18.6, "surface_cell": {"a": 9.87, "b": 12.73, "gamma": 104.1}}}, "ground_state": {"method": "r²SCAN+rVV10", "program": "dft", "energy_above_hull_meV_per_atom": 0, "magnetic_order": "none"}, "notes_on_the_results": {"notes": ["Another cut of this face gives 0.53 J/m²."]}, "run_times": {"this_property": ["The learned potential PET-OMat, first guess at the structure, which DFT may not use (28 atoms): 9 s on 4 vCPUs (AMD EPYC).", "The learned potential PET-OMat, screening and relaxations of candidate slabs, 3 runs (at most 128 atoms): from 59 s (1 face) to 9.5 min (14 faces) on 16 vCPUs, summing to 13 min.", "r²SCAN+rVV10 relaxation in a fixed cell, 8 runs (cell with vacuum): from 14 s (28 atoms, 6 k-points, 5 steps) to 81 s (84 atoms, 4 k-points, 7 steps) on 16 vCPUs (AMD EPYC), summing to 5.4 min.", "r²SCAN+rVV10 single point, 15 runs: from 8 s (28 atoms, 4 k-points, cell with vacuum) to 42 s (84 atoms, 6 k-points, cell with vacuum) on 16 vCPUs, summing to 5.4 min.", "r²SCAN+rVV10 single point with band energies, 6 runs: from 7 s (28 atoms, 18 k-points, bands at 1 k-point) to 95 s (84 atoms, 8 k-points, bands at 17 k-points, cell with vacuum) on 16 vCPUs (AMD EPYC), summing to 5.4 min.", "HSE06 single point with band energies (28 atoms, 12 k-points, bands at 1 k-point): 22 s on 32 vCPUs (AMD EPYC).", "HSE06 single point, 4 runs (cell with vacuum): from 26 s (28 atoms, 4 k-points) to 67 s (56 atoms, 2 k-points) on 16 vCPUs (AMD EPYC), summing to 3.5 min.", "Together these used 9.0 vCPU-hours.", "These runs were for 4 cuts of its faces together."]}}